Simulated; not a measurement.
{"fragment": "CH2CCH", "formula": "C3H3", "face": "IrSi(011)", "about": "Part of a network of reactions for the thermal atomic layer deposition of IrSi on itself. The slab was cut from the crystal at rev-vdW-DF2's lattice (a = 5.556, b = 3.295, c = 6.265 Å), and is 7.4 Å thick, with its lowest 50% of atoms held and Si outermost. In rev-vdW-DF2 it had the lowest surface energy, by only 1 to 3%, of 38 endings of 9 low-index faces that aren't polar, each in its smallest cell, at chemical potentials midway between those of the film's equilibria with its two neighbouring solids. In rev-vdW-DF2's tests of this slab with Cl, CO and an adatom, a finer k-mesh than the energies' moved an energy of adsorption by up to 0.03 eV (1.6%), and more held layers by 0.07 eV (4.1%), where the percentages are of those energies' mean size.", "method": "Plane-wave PAW DFT. rev-vdW-DF2 made the structures and vibrations, from starts that learned potentials proposed, and r²SCAN+rVV10, optB88-vdW and RPBE are single points on those structures. optB88-vdW is close kin to rev-vdW-DF2, so their agreement shows little, and RPBE has no dispersion, so it binds large fragments too weakly. A star marks what is adsorbed. Each fragment is alone in its cell on a clean face, where a film that grows is crowded and rough. Energies are electronic, with no zero-point energy unless they say so. The slab is Ir48Si48, with its lowest 48 atoms held, in a cell of 1.57 nm² by 22.5 Å, with a dipole correction. Its k-mesh is 2×2 shifted for structures and 2×2 shifted for energies, which are extrapolated from a Gaussian smearing of 0.2 eV. Each energy had a search for lower electronic states. rev-vdW-DF2's also tested for a magnet, and the other methods have spin only where it found one. Free molecules and solids were relaxed in rev-vdW-DF2 too, in cells and meshes of their own, and each method has one cutoff for them and the slab. Atoms count as bonded within 1.22 times the sum of their covalent radii plus 0.1 Å, and hollows of different stacking aren't told apart. Wavenumbers are with the slab held still, so by the reduced mass the stretch of a bond to one of its atoms is too low, by up to about half where that atom is much the lighter.", "search": "The learned potential PET-MAD relaxed 112 starts, which were made by docking it at random sites. It then tried 64 changes to the lowest. Another learned potential relaxed 144 more starts. DFT relaxed 5 of the proposed structures.", "known_errors": ["Against 9 binding energies of H, O and small molecules on Ru, Rh and Ir, derived from measurements, the mean absolute error was 0.33 eV (29% of the mean size) in rev-vdW-DF2, 0.49 (43%) in r²SCAN+rVV10, 0.33 (29%) in optB88-vdW and 0.29 (25%) in RPBE. In rev-vdW-DF2, all of them were too strong. RPBE's error is mostly that of NH₃ and two alkanes, which it binds too weakly or not at all. In rev-vdW-DF2, 7 differences between them of over 0.2 eV (0.61 on average) were 25% off, and 100% had the right sign. So rev-vdW-DF2 missed our pass mark (0.2 eV and 25%, with differences under 50% off and 85% right in sign). Trends between faces are barely tested. No measured case had a halogen, a precursor or a large ligand, or was on Mo or a compound.", "A random 75 early fragments were searched again, about three times as hard and from another seed. In rev-vdW-DF2 that found a state over 0.1 eV lower (3% of a mean formation energy) in 6 of them, by at most 0.8 eV. The larger ones among them had had about 50 to 65 starts on PET-MAD, where later ones have 112."], "formation_energy_eV": {"reaction": "3 CH4(g) → CH2CCH* + 4.5 H2(g)", "rev-vdW-DF2": 3.47, "r²SCAN+rVV10": 3.52, "optB88-vdW": 3.69, "RPBE": 4.58, "range": "1.11 eV, 29% of their mean size (0.22 eV without RPBE)", "signs": "agree"}, "in_rev-vdW-DF2": {"bonded": "C to 1 Ir and 1 Si (×2); C to 1 Ir", "bonds_to_the_slab_Å": {"C1–Si(s)": [1.85], "C1–Ir(s)": [2.24], "C3–Si(s)": [1.87], "C3–Ir(s)": [2.27], "C4–Ir(s)": [2.31]}, "own_bonds_Å": {"C1–H2": 1.09, "C1–C3": 1.51, "C3–C4": 1.41, "C4–H5": 1.09, "C4–H6": 1.09}, "bader_charge_e": -1.43, "bader_charges_e": {"C1": -0.79, "H2": 0.06, "C3": -0.71, "C4": -0.1, "H5": 0.06, "H6": 0.06}, "work_function_eV": {"clean": 4.95, "with_it": 4.75}, "d_band_centre_of_the_bonded_atoms_when_clean_eV": -2.11, "largest_move_of_a_slab_atom_Å": 0.28, "wavenumbers_cm-1": "193 242 312 405 483 584 663 748 777 875 892 1072 1114 1301 1444 3018 3040 3113", "poses_and_their_eV_above_it_on_the_structures_mesh": [["C to 1 Ir and 1 Si (×2); C to 1 Ir", 0.0], ["C to 1 Ir and 1 Si (×2); C to 1 Si", 0.05], ["C to 1 Si (×2); C to 1 Ir and 1 Si", 0.12], ["C to 1 Si (×2); C to 1 Ir and 1 Si", 0.17]], "structure_Å": "C1 0.00 0.00 1.15; H2 -0.54 0.59 1.90; C3 1.51 -0.07 1.22; C4 2.25 -1.22 1.54; H5 1.77 -2.08 2.02; H6 3.33 -1.15 1.66; Ir(s) -0.17 0.79 -0.93; Si(s) -0.52 -1.47 0.15; Ir(s) 1.81 -1.22 -0.73; Si(s) 2.09 1.28 0.07"}, "run_times": ["a search for a fragment's poses with the learned potential PET-MAD (102 atoms): 347 s on 16 vCPUs (Intel Xeon).", "relaxations with a learned potential, and not DFT (102 atoms): 13 s on one shared H100.", "rev-vdW-DF2 relaxation of a slab, 6 runs (96 to 102 atoms): 55 to 280 s each on 16 vCPUs (AMD EPYC, Intel Xeon).", "rev-vdW-DF2 single point on a slab, with a search for lower electronic states, 3 runs (96 to 102 atoms): 24 to 439 s each on 16 vCPUs (AMD EPYC, Intel Xeon).", "r²SCAN+rVV10 single point on a slab, with a search for lower electronic states, 2 runs (96 to 102 atoms): 126 to 180 s each on 16 vCPUs (AMD EPYC, Intel Xeon).", "optB88-vdW single point on a slab, with a search for lower electronic states, 2 runs (96 to 102 atoms): 24 to 53 s each on 16 vCPUs (AMD EPYC, Intel Xeon).", "RPBE single point on a slab, with a search for lower electronic states, 2 runs (96 to 102 atoms): 22 to 31 s each on 16 vCPUs (AMD EPYC).", "rev-vdW-DF2 force constants of an adsorbate by finite differences in the DFT code (102 atoms): 558 s on 16 vCPUs (AMD EPYC)."]}